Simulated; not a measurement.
{"formula": "Nb2Fe3Pt", "space_group": "P6_3/mmc", "property": "orbital make-up of the electronic states", "method": {"name": "r²SCAN, with Löwdin's projections of the states", "program": "our DFT code", "known_error": "In our tests on 61 crystals, our DFT code and VASP agreed within 0.05 eV on a centre and 1 point on a share nine times in ten, but another choice of orbitals often changes a share by 10 to 60% of itself, and typically moves a centre by 0.1 eV, or by 0.3 for an early metal's d and 0.7 for a metal's p."}, "notes": ["Our DFT code projects the states on free atoms' orbitals, made orthogonal by Löwdin's method, and our own script averages over energy, so counts and shares are approximate.", "A shell's centre is the mean energy of the middle 80% of its filled states, over all its element's atoms, and its marks are the means around their 10% and 90% points. Its count includes its share of the bonds, so a formally empty shell has one too.", "Energies are from the Fermi level, and states are counted down to −12 eV, or −17 for Nb 4d. A shell may have gaps between its marks, so its centre is a mean and needn't be a level. Weight in a distant band can pull a mark far out, and the centre too.", "Densities of states are of both spins, and are converged to about 5%, except beside narrow peaks and in dips. Those at the Fermi level are averaged over about 0.1 eV, so beside a steep edge they take in its tail.", "The rest of the states lies in shells that aren't named, such as most elements' outer s, or in no orbital, as between the atoms. Most metals' empty p shells aren't projected on, so their neighbours' counts and shares take in part of that weight.", "These states are calculated without spin–orbit coupling, which would split Pt 5d.", "The remaining notes are on the crystal's structure and ground state.", "r²SCAN puts the magnetic metals Cr, Fe and Co too low in energy beside many of their compounds, so one that has been made can seem unstable, most of all where that element is among its competing phases.", "r²SCAN can give a metal moments that are too large, or that the real one lacks, and can choose the wrong order."], "structure": {"cell": {"a": 4.934, "c": 8.23}, "sites": [["Nb", "4f", "1/3", "2/3", 0.0569], ["Fe", "6h", 0.8258, 0.6516, 0.25], ["Pt", "2a", 0, 0, 0]], "relaxed_in": "r²SCAN", "starting_structure": "a calculated one from the Alexandria database"}, "values": {"filled_shells": {"Nb 4d": {"electrons_per_atom": 4.4, "centre_eV": -2.28, "lower_mark_eV": -5.3, "upper_mark_eV": -0.3}, "Fe 3d": {"electrons_per_atom": 6.7, "centre_eV": -2.91, "lower_mark_eV": -5.1, "upper_mark_eV": -0.9}, "Pt 5d": {"electrons_per_atom": 8.8, "centre_eV": -4.65, "lower_mark_eV": -5.8, "upper_mark_eV": -2.0}}, "states_at_the_fermi_level_per_eV_per_atom": 1.11, "mean_states_per_eV_per_atom_in_ranges_from_the_fermi_level": {"−1.5 to 0 eV": 0.97, "−0.3 to 0 eV": 0.94, "0 to 0.3 eV": 1.16, "0 to 1.5 eV": 0.99}, "shares_at_the_fermi_level_percent": {"Nb 4d": 47, "Fe 3d": 35, "Pt 5d": 8, "the rest": 9}, "states_at_the_fermi_level_per_eV_per_atom_of_its_element": {"Nb 4d": 1.57, "Fe 3d": 0.79, "Pt 5d": 0.51}}, "ground_state": {"method": "r²SCAN", "program": "our DFT code", "energy_above_hull_meV_per_atom": 74, "magnetic_order": "antiferromagnetic"}, "notes_on_the_results": {"notes": ["Within 1.5 eV of the Fermi level the density of states, per eV and atom and averaged over about 0.1 eV, is highest (1.53) at +1.45 eV. Within 1.5 eV of the Fermi level it is lowest (0.49) at +1.05 eV."]}, "run_times": {"this_property": ["Our DFT code, r²SCAN single point with density of states (12 atoms, 320 k-points, 1,800-point k-mesh for the density of states, spin-polarised): 62 s on 16 vCPUs (AMD EPYC)."]}}